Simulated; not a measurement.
{"formula": "NiSi", "space_group": "Pm-3m", "property": "phonon-limited electrical resistivity", "method": {"name": "Harmonic phonons and their coupling to the electrons by linear response in r²SCAN, without spin–orbit coupling, and then the Boltzmann equation, whose result our own script scales to the converged plasma energy", "program": "dft", "known_error": "In our tests it gave 0.35 to 1.6 times the measured resistivities of 37 compounds, and typically 0.85 times."}, "notes": ["The mesh of phonons stands for a supercell 14 Å wide. The electrons' smearing of 0.4 eV, with which the phonons were calculated, can hide a weak charge-density wave. For the sums over the Fermi surface, the phonons and their coupling were interpolated onto a much denser mesh.", "The wire is a square one along an edge of the cubic cell, whose walls scatter every electron diffusely. Wires in other directions may differ: in our two tests on cubic metals, they gave up to 7% more in NiAl, and about twice as much in ReO₃.", "In our tests on 20 superconductors, λ in r²SCAN was typically 1.5 times the value inferred from experiment."], "values": {"resistivity_300K_microohm_cm": 19, "resistivity_rise_300K_percent_per_K": 0.36, "resistivity_77K_microohm_cm": 3.5, "resistivity_of_8nm_wire_along_best_of_three_axes_300K_microohm_cm": 32, "current_weighted_mean_free_path_300K_nm": 6.6, "drude_lifetime_300K_fs": 7.3, "electronic_thermal_conductivity_by_wiedemann_franz_300K_W_per_m_K": 38, "plasma_energy_eV": 5.9, "root_mean_square_fermi_speed_1e6_m_per_s": 0.83, "states_of_both_spins_at_fermi_level_per_eV_per_atom": 0.21, "electron_phonon_coupling_lambda": 0.48, "transport_electron_phonon_coupling": 0.61, "phonon_energy_below_which_half_of_the_transport_coupling_lies_meV": 12, "phonon_energy_below_which_half_of_the_resistivity_at_77K_lies_meV": 11}, "measured": ["Measured on NiSi (Pnma): plasma energy 3.8 eV (Drude fit to optical constants).", "Measured on NiSi (Pnma): resistivity 10.5 μΩ cm (298 K).", "Measured on NiSi (Pnma): resistivity 20.3 μΩ cm (bulk material, depends strongly on preparation)."], "structure": {"cell": {"a": 2.8}, "sites": [["Ni", "1a", 0, 0, 0], ["Si", "1b", 0.5, 0.5, 0.5]], "relaxed_in": "r²SCAN", "starting_structure": "a calculated one from the Materials Cloud three-dimensional crystals database, as copied in the data set Massive Atomic Diversity"}, "ground_state": {"method": "r²SCAN", "program": "dft", "energy_above_hull_meV_per_atom": 239, "magnetic_order": "none"}, "notes_on_the_results": {"notes": ["In μΩ cm, the resistivity is 1207 times the transport coupling, λ_tr, over the square of the plasma energy in eV, times 0.96 for how fully 300 K excites the phonons, and times 0.95 for the rest: the current favours the states that scatter least, and the bands change within kT of the Fermi level. The rise with temperature and the value at 77 K are by Ziman's formula, which at 77 K lay 10 to 80% above the full Boltzmann equation in our tests.", "The mean free path isn't scaled to the converged plasma energy, and its convergence with the mesh for the Fermi surface wasn't checked. With an eighth of the points on the mesh for the Fermi surface, the resistivity comes out 2% lower, and the wire's differs by 2%. The full mesh's density of states is within 3% of the converged one. There were 2 runs, in which the phonons' mesh, the k-points and the Fermi surface's mesh stood for supercells of the following widths. At 12, 36 and 95 Å, the softest phonons depended much on their interpolation, and λ was 0.47. The run at 14, 42 and 112 Å gave this result. At q = (0.5, 0, 0) and q = (0.5, 0.5, 0) in the reciprocal axes of the cell that is given, where a distortion would double the primitive cell, the phonons are merely interpolated, so an instability there could be missed. Plainly interpolated, some phonons would be imaginary, and only their correction on a finer mesh of k-points makes them real, so λ is rougher than usual.", "The remaining notes are on the crystal's structure and ground state.", "The crystal lies 239 meV per atom above another structure of this formula, a measured one (COD 2300558) in space group Pnma."]}, "run_times": {"this_property": ["r²SCAN single point (2 atoms, 500 k-points): 4 s on 4 vCPUs (Intel Xeon 6975P-C).", "r²SCAN relaxation, 2 runs (2 atoms): 5 s (4,394 k-points, 2 steps) and 15 s (9,826 k-points, 4 steps) on 4 vCPUs.", "r²SCAN DFPT electron–phonon coupling with its ground state, Boltzmann resistivity and Eliashberg equations, 2 runs (2 atoms): 2.7 min (1,458 k-points, 54-point q-mesh, 27,648-point fine k- and q-mesh) and 4.3 min (15×15×15 k-mesh, 5×5×5 q-mesh, 40×40×40 fine k- and q-mesh) on 16 vCPUs (Intel Xeon).", "Together these used 1.9 vCPU-hours."]}}